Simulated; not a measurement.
{"formula": "SrLa2O4", "space_group": "Fd-3m", "property": "point defect", "of": {"defect": "interstitial La"}, "method": {"name": "HSE06 supercell at one k-point, with the atoms held where r²SCAN left them after a search in PBEsol, and corrected for its size", "program": "VASP 6.6.1, with our DFT code for the band gap and the permittivities, and pydefect 0.10.1 for the correction"}, "notes": ["Where La has a partly filled d or f shell, its levels are less sure, since its structures and spins come from semilocal functionals, and a hybrid too can misplace such a shell. Much of the conduction-band bottom lies on La, whose 4f levels r²SCAN misplaces, so the defect's levels are less sure than usual.", "Each charge's spin was chosen at a k-point that splits degenerate levels, and in PBEsol unless another came close there, so a higher one may be the true one. Only its likeliest places were calculated, so a lower one may have been missed. Only the nearest neighbours are listed, so longer bonds may be left out.", "The remaining notes are on the crystal's structure and ground state.", "The gap in r²SCAN is typically 20 to 30% too narrow, by our tests."], "caution": "Some of these results are doubtful; see the notes after them.", "structure": {"origin_choice": 2, "cell": {"a": 10.321}, "sites": [["Sr", "8a", 0.125, 0.125, 0.125], ["La", "16d", 0.5, 0.5, 0.5], ["O", "32e", 0.264, 0.264, 0.264]], "relaxed_in": "r²SCAN", "starting_structure": "a calculated one from the Materials Project"}, "values": {"host_band_gap_eV": 5.14, "stable_charges": null, "transition_levels": [{"charges": "+3/+2", "above_valence_band_eV": null, "below_conduction_band_eV": null}, {"charges": "+2/-1", "above_valence_band_eV": null, "below_conduction_band_eV": null}]}, "ground_state": {"method": "r²SCAN", "program": "our DFT code", "energy_above_hull_meV_per_atom": 72, "magnetic_order": "none"}, "notes_on_the_results": {"notes": ["Charges from +3 to −3 were calculated, in a supercell of 56 atoms whose images lie 10.3 Å apart. There, at one mean-value k-point, away from Γ, VASP relaxed 23 defect structures with PBEsol, and then, with r²SCAN, the best at each charge that the defect held. A relaxation stops, often at its first step in the second functional, once it is predicted to gain under 4 meV more in the first or 8 meV in the second, and that gain is counted. One that runs out of steps may have up to 50 meV left. The size correction (after Kumagai and Oba) uses a static permittivity of 16.8.", "VASP then ran HSE06 on seven of the defect's structures and on the perfect cell, with the atoms held. Those are the states that were stable in r²SCAN or might become so, with any other spin that lay lowest in PBEsol but that neither of the two could hold, and the hybrid hasn't tested any other charge. The valence-band top is the perfect cell's highest level, moved by r²SCAN's step from its k-point to the true top, and the gap of 5.1 eV is HSE06's by our DFT code.", "The study in r²SCAN has these doubts. At a charge of +2 the electron settles on La, whose empty 4f levels r²SCAN puts too low, so that charge's energy and levels aren't settled. At a charge of −2 the electron settles on La, whose empty 4f levels r²SCAN puts too low, so that charge's energy and levels aren't settled. Whether a charge more negative than +2 is stable isn't known, since that turns on an energy that this method can't give. The hybrid ran only on its structures, so a level beside a charge of +2 and −2 isn't settled here either.", "As the Fermi level rises through the gap, the defect's charge seems to go from +3 to +2, then −1. (+3/+2) isn't settled, and came out 4.35 eV above the valence-band top and 0.79 eV below the conduction-band bottom. (+2/−1) isn't settled: at a charge of +1, a further electron may well be held like the one before it, but this method can't show by how much. Whatever that state's energy, the charges +2 and 0 cross 4.98 eV above the valence-band top and 0.16 eV below the conduction-band bottom. The charge of −1 may not be stable at all, since the state at a charge of +1 may lie lower.", "Counting from the valence-band top, the study from r²SCAN's energies, in the same gap, has (+3/+2) at 4.26 eV; (+2/−1) unsettled at 4.87 eV; (−1/−2) at 5.10 eV. Not all of that study's levels are settled.", "At a charge of +3, it has 6 O at 2.31 to 2.82 Å, and one Sr atom has moved 1.8 Å away from it. At a charge of +2, with one unpaired electron and 43% of the atoms' spin on one La, it has 6 O at 2.34 to 2.76 Å, and one Sr atom has moved 1.8 Å away from it. At a charge of −1, it has 6 O at 2.72 Å and 2 Sr at 2.79 Å.", "These further numbers aren't settled. By HSE06's own states, at +3, +2, +1, 0, −1, −2 and −3, (+2/−1) lies 0.18 eV below the conduction-band bottom, and (+2/+1) lies 0.20 eV inside the conduction band.", "In r²SCAN another spin lay about as low at a charge of −1. The hybrid may not have been run with that spin, so such a charge may be more stable than it seems here.", "HSE06 often makes so wide a gap too narrow, by a few tenths of an eV or, in the widest, by over 2 eV, so levels may lie further from one edge or both than is given, and one just inside the true gap may be missed.", "The remaining notes are on the crystal's structure and ground state.", "Another structure of this formula, one from the Materials Project in space group Pnma, lies 30 meV per atom below the crystal."], "on_the_method": {"known_error": "This sort of defect wasn't checked systematically, but donors' levels deeper than 0.1 eV were 0.3 eV from measured ones on average, and anion vacancies' 0.5 eV."}}, "run_times": {"this_property": ["Our DFT code, r²SCAN single point (14 atoms, 4×4×4 k-mesh): 8 s on 4 vCPUs (AMD EPYC).", "Our DFT code, HSE06 single point with band energies (14 atoms, 3×3×3 k-mesh, bands at 2 k-points): 36 s on 16 vCPUs (AMD EPYC).", "Our DFT code, r²SCAN single point with band energies (14 atoms, 4×4×4 k-mesh, bands at 4 k-points): 10 s on 4 vCPUs (AMD EPYC).", "Our DFT code, r²SCAN DFPT Γ-point phonons, permittivity and Born charges with their ground state (14 atoms, 4×4×4 k-mesh, further k-points of its own for the field's response): 31 s on 16 vCPUs (AMD EPYC).", "pydefect, finite-size charge corrections, 34 runs: 2 to 3 s each on 4 vCPUs (AMD EPYC), summing to 85 s.", "Its runs, timed or not, include those on the perfect crystal, and the semilocal search for the defect's structures."]}}